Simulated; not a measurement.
{"formula": "Al2AsP", "space_group": "P-4m2", "property": "vacancy", "of": {"defect": "As vacancy", "charge": 0}, "method": {"name": "r²SCAN supercell, relaxed in a fixed cell", "program": "dft", "known_error": "In 25 pure metals the vacancy's energy was 0.3 eV from the measured one on average and up to 1.1 eV off, and five vacancies other than O's in compounds with a gap were 0.2 to 1.1 eV too low; no alloy or metallic compound was checked, and of magnetic compounds only two oxides, whose O vacancies were 0.3 and 0.9 eV too high."}, "notes": ["It is in a supercell of 64 atoms that repeats every 11.2 Å.", "In the compound the chemical potential of As is at most its element's, and wherever it is lower, the vacancy costs less by as much.", "Only the neutral defect was calculated, though in a crystal with a gap a charged one may cost less.", "The remaining notes are on the crystal's structure and ground state.", "The gap in r²SCAN is typically 20 to 30% too narrow, by our tests."], "caution": "Some of these results are doubtful; see the notes after them.", "values": {"formation_energy_with_its_atom_put_in_its_element_eV": 4.35, "the_same_with_no_atom_moved_eV": 4.75, "element_as": "black As (space group Cmce, not its usual form)", "change_of_net_moment_muB": 1.0}, "structure": {"cell": {"a": 3.943, "c": 5.578}, "sites": [["Al", "2g", 0, 0.5, 0.2581], ["As", "1a", 0, 0, 0], ["P", "1c", 0.5, 0.5, 0.5]], "relaxed_in": "r²SCAN", "starting_structure": "a calculated one, made by putting other elements into a structure from the Materials Project or the Crystallography Open Database and relaxing it with the learned potential PET-OMat"}, "ground_state": {"method": "r²SCAN", "program": "dft", "energy_above_hull_meV_per_atom": 7, "magnetic_order": "none"}, "notes_on_the_results": {"notes": ["In the unrelaxed cell, electrons or holes crowd the bands, for which our own rough estimate has taken 0.18 eV off. Without such corrections, relaxing gains 0.58 eV.", "Relaxing moves the nearest atoms: 4 Al by 0.24 Å inwards. The distances that shorten by 0.4 Å or more, to under 3.6 Å, are 2 Al–Al from 3.94 to 3.31 Å.", "The crystal's gap in r²SCAN is 1.59 eV, and the vacancy leaves 1.0 electrons in it, about 0.8 eV above the valence band.", "A learned potential (PET-OMat) gave DFT its first guess, and found no other low minimum by pushing the atoms around this vacancy. From the undistorted crystal, DFT reached the same energy."]}, "run_times": {"this_property": ["The learned potential PET-OMat, relaxations of a supercell with a vacancy (63 atoms, 1 defect position): 29 s on 16 vCPUs (AMD EPYC).", "r²SCAN relaxation in a fixed cell, 5 runs (4 k-points): from 20 s (63 atoms, 7 steps) to 51 s (63 atoms, spin-polarised, 4 steps) on 16 vCPUs (Intel Xeon), summing to 2.5 min.", "r²SCAN single point, 6 runs: from 7 s (4 atoms, 432 k-points) to 89 s (63 atoms, 4 k-points, spin-polarised) on 4 vCPUs (Intel Xeon), summing to 6.9 min.", "r²SCAN single point (63 atoms, 3×3×3 k-mesh, spin-polarised): 46 s on 16 vCPUs (Intel Xeon).", "r²SCAN single point (4 atoms, 64 k-points): 3 s on 4 vCPUs (Intel Xeon 6975P-C).", "Together these used 87 vCPU-minutes.", "Its runs, timed or not, include those on the perfect crystal, but not any shared ones behind its element's energy."]}}